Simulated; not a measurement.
{"series": "Ions by the loss of Et from AlEt2X, in the gas", "what_changes": "the ligand X", "about": "These values are gathered from the members' own records, and the series may have further members that aren't given here. A pair of members is compared in the methods that have both. The methods disagree on it if two put it in opposite orders, each by more than any stated margin, and it's otherwise too close to tell if one is within that margin. Signs are counted likewise. A percentage is null where the mean size is within the margin. Agreement between methods doesn't show that they're right.", "quantities": [{"quantity": "the threshold at 0 K of dissociative attachment, with the electron on what is lost, in eV", "methods_and_checks": ["A threshold is the least energy that an electron has to bring for the parts at rest, with no barrier or resonance calculated, and a negative one means that the step gives out energy. Single points in PySCF, in a triple-zeta basis with diffuse functions (quadruple zeta for CCSD(T)), on ωB97X-D3(BJ) structures, with a shared spin–orbit shift and, unless the value is vertical, zero-point energy. A member may never have been made. Each ion has the lowest form that any start reached. Other isomers weren't searched for, and may lie lower. Thresholds of attachment aren't checked against measurements."], "members": [{"member": "e⁻ + AlHEt2 → AlHEt + C2H5⁻ (X = H)", "ωB97M-V": 3.57, "PBE0-D3(BJ)": 3.46, "r²SCAN-D4": 3.38, "B2GP-PLYP-D3(BJ)": 3.51, "CCSD(T)": 3.49}, {"member": "e⁻ + AlEt3 → AlEt2 + C2H5⁻ (X = Et)", "ωB97M-V": 3.6, "PBE0-D3(BJ)": 3.47, "r²SCAN-D4": 3.4, "B2GP-PLYP-D3(BJ)": 3.54, "CCSD(T)": 3.51}, {"member": "e⁻ + AlEt2Cl → AlEtCl + C2H5⁻ (X = Cl)", "ωB97M-V": 3.59, "PBE0-D3(BJ)": 3.48, "r²SCAN-D4": 3.39, "B2GP-PLYP-D3(BJ)": 3.53, "CCSD(T)": 3.51}], "agreement": {"margin": 0.05, "all methods": {"on_each_member's_sign": {"agree": 3, "disagree": 0}, "on_each_pair's_order": {"agree": 0, "disagree": 0, "too_close_to_tell": 3}}, "PBE0-D3(BJ) against ωB97M-V": {"on_each_member's_sign": {"agree": 3, "disagree": 0}, "on_each_pair's_order": {"agree": 0, "disagree": 0, "too_close_to_tell": 3}, "mean_difference": -0.117, "mean_absolute_difference_as_percent_of_the_mean_size": 3.3, "mean_absolute_difference_in_changes_between_members_as_percent_of_their_mean_size": null}, "r²SCAN-D4 against ωB97M-V": {"on_each_member's_sign": {"agree": 3, "disagree": 0}, "on_each_pair's_order": {"agree": 0, "disagree": 0, "too_close_to_tell": 3}, "mean_difference": -0.197, "mean_absolute_difference_as_percent_of_the_mean_size": 5.5, "mean_absolute_difference_in_changes_between_members_as_percent_of_their_mean_size": null}, "B2GP-PLYP-D3(BJ) against ωB97M-V": {"on_each_member's_sign": {"agree": 3, "disagree": 0}, "on_each_pair's_order": {"agree": 0, "disagree": 0, "too_close_to_tell": 3}, "mean_difference": -0.06, "mean_absolute_difference_as_percent_of_the_mean_size": 1.7, "mean_absolute_difference_in_changes_between_members_as_percent_of_their_mean_size": null}, "CCSD(T) against ωB97M-V": {"on_each_member's_sign": {"agree": 3, "disagree": 0}, "on_each_pair's_order": {"agree": 0, "disagree": 0, "too_close_to_tell": 3}, "mean_difference": -0.0833, "mean_absolute_difference_as_percent_of_the_mean_size": 2.3, "mean_absolute_difference_in_changes_between_members_as_percent_of_their_mean_size": null}}}, {"quantity": "the threshold at 0 K of dissociative ionisation, in eV", "methods_and_checks": ["A threshold is the least energy that an electron has to bring for the parts at rest, with no barrier or resonance calculated, and a negative one means that the step gives out energy. Single points in PySCF, in a triple-zeta basis with diffuse functions (quadruple zeta for CCSD(T)), on ωB97X-D3(BJ) structures, with a shared spin–orbit shift and, unless the value is vertical, zero-point energy. A member may never have been made. Each ion has the lowest form that any start reached. Other isomers weren't searched for, and may lie lower. The check that follows covers only the members that are marked as within it. On 16 measured thresholds of dissociative ionisation (of halomethanes, three hydrides and three carbonyls), ωB97M-V is off by a mean of 0.25 eV (2.1%), which passes the limit of 3% that was set beforehand, as do its trends."], "members": [{"member": "e⁻ + AlHEt2 → AlHEt⁺ + C2H5 + 2 e⁻ (X = H)", "ωB97M-V": 9.71, "PBE0-D3(BJ)": 9.66, "r²SCAN-D4": 9.6, "B2GP-PLYP-D3(BJ)": 9.64, "CCSD(T)": 9.79}, {"member": "e⁻ + AlEt3 → AlEt2⁺ + C2H5 + 2 e⁻ (X = Et)", "ωB97M-V": 9.26, "PBE0-D3(BJ)": 9.16, "r²SCAN-D4": 9.11, "B2GP-PLYP-D3(BJ)": 9.18, "CCSD(T)": 9.36}, {"member": "e⁻ + AlEt2Cl → AlEtCl⁺ + C2H5 + 2 e⁻ (X = Cl)", "ωB97M-V": 10.07, "PBE0-D3(BJ)": 10.0, "r²SCAN-D4": 9.92, "B2GP-PLYP-D3(BJ)": 10.0, "CCSD(T)": 10.15}], "agreement": {"margin": 0.05, "all methods": {"on_each_member's_sign": {"agree": 3, "disagree": 0}, "on_each_pair's_order": {"agree": 3, "disagree": 0}}, "PBE0-D3(BJ) against ωB97M-V": {"on_each_member's_sign": {"agree": 3, "disagree": 0}, "on_each_pair's_order": {"agree": 3, "disagree": 0}, "mean_difference": -0.0733, "mean_absolute_difference_as_percent_of_the_mean_size": 0.8, "mean_absolute_difference_in_changes_between_members_as_percent_of_their_mean_size": 6.2}, "r²SCAN-D4 against ωB97M-V": {"on_each_member's_sign": {"agree": 3, "disagree": 0}, "on_each_pair's_order": {"agree": 3, "disagree": 0}, "mean_difference": -0.137, "mean_absolute_difference_as_percent_of_the_mean_size": 1.4, "mean_absolute_difference_in_changes_between_members_as_percent_of_their_mean_size": 4.9}, "B2GP-PLYP-D3(BJ) against ωB97M-V": {"on_each_member's_sign": {"agree": 3, "disagree": 0}, "on_each_pair's_order": {"agree": 3, "disagree": 0}, "mean_difference": -0.0733, "mean_absolute_difference_as_percent_of_the_mean_size": 0.8, "mean_absolute_difference_in_changes_between_members_as_percent_of_their_mean_size": 1.2}, "CCSD(T) against ωB97M-V": {"on_each_member's_sign": {"agree": 3, "disagree": 0}, "on_each_pair's_order": {"agree": 3, "disagree": 0}, "mean_difference": 0.0867, "mean_absolute_difference_as_percent_of_the_mean_size": 0.9, "mean_absolute_difference_in_changes_between_members_as_percent_of_their_mean_size": 2.5}}}, {"quantity": "the threshold at 0 K of dissociative attachment, with the electron on what remains, in eV", "methods_and_checks": ["A threshold is the least energy that an electron has to bring for the parts at rest, with no barrier or resonance calculated, and a negative one means that the step gives out energy. Single points in PySCF, in a triple-zeta basis with diffuse functions (quadruple zeta for CCSD(T)), on ωB97X-D3(BJ) structures, with a shared spin–orbit shift and, unless the value is vertical, zero-point energy. A member may never have been made. Each ion has the lowest form that any start reached. Other isomers weren't searched for, and may lie lower. Thresholds of attachment aren't checked against measurements."], "members": [{"member": "e⁻ + AlHEt2 → AlHEt⁻ + C2H5 (X = H)", "ωB97M-V": 2.29, "PBE0-D3(BJ)": 2.17, "r²SCAN-D4": 2.09, "B2GP-PLYP-D3(BJ)": 2.29, "CCSD(T)": 2.21}, {"member": "e⁻ + AlEt3 → AlEt2⁻ + C2H5 (X = Et)", "ωB97M-V": 2.32, "PBE0-D3(BJ)": 2.21, "r²SCAN-D4": 2.12, "B2GP-PLYP-D3(BJ)": 2.3, "CCSD(T)": 2.21}, {"member": "e⁻ + AlEt2Cl → AlEtCl⁻ + C2H5 (X = Cl)", "ωB97M-V": 1.73, "PBE0-D3(BJ)": 1.66, "r²SCAN-D4": 1.61, "B2GP-PLYP-D3(BJ)": 1.73, "CCSD(T)": 1.67}], "agreement": {"margin": 0.05, "all methods": {"on_each_member's_sign": {"agree": 3, "disagree": 0}, "on_each_pair's_order": {"agree": 2, "disagree": 0, "too_close_to_tell": 1}}, "PBE0-D3(BJ) against ωB97M-V": {"on_each_member's_sign": {"agree": 3, "disagree": 0}, "on_each_pair's_order": {"agree": 2, "disagree": 0, "too_close_to_tell": 1}, "mean_difference": -0.1, "mean_absolute_difference_as_percent_of_the_mean_size": 4.7, "mean_absolute_difference_in_changes_between_members_as_percent_of_their_mean_size": 8.5}, "r²SCAN-D4 against ωB97M-V": {"on_each_member's_sign": {"agree": 3, "disagree": 0}, "on_each_pair's_order": {"agree": 2, "disagree": 0, "too_close_to_tell": 1}, "mean_difference": -0.173, "mean_absolute_difference_as_percent_of_the_mean_size": 8.2, "mean_absolute_difference_in_changes_between_members_as_percent_of_their_mean_size": 13.6}, "B2GP-PLYP-D3(BJ) against ωB97M-V": {"on_each_member's_sign": {"agree": 3, "disagree": 0}, "on_each_pair's_order": {"agree": 2, "disagree": 0, "too_close_to_tell": 1}, "mean_difference": -0.00667, "mean_absolute_difference_as_percent_of_the_mean_size": 0.3, "mean_absolute_difference_in_changes_between_members_as_percent_of_their_mean_size": 3.4}, "CCSD(T) against ωB97M-V": {"on_each_member's_sign": {"agree": 3, "disagree": 0}, "on_each_pair's_order": {"agree": 2, "disagree": 0, "too_close_to_tell": 1}, "mean_difference": -0.0833, "mean_absolute_difference_as_percent_of_the_mean_size": 3.9, "mean_absolute_difference_in_changes_between_members_as_percent_of_their_mean_size": 8.5}}}]}